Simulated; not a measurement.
{"formula": "Cd3ZnO4", "space_group": "P-43m", "property": "lattice thermal conductivity", "of": {"temperature_K": 600}, "method": {"name": "the phonons' Boltzmann equation with three-phonon, four-phonon and isotope scattering, and wave-like tunnelling between branches, on forces from r²SCAN", "program": "The DFT code, phono3py 4.13 and FourPhonon 1.3, with our own scripts for the force constants", "known_error": "In our tests near 300 K, some in PBEsol, crystals that were too anharmonic for this method or had imaginary modes came out at 0.3 to 4 times the measured value."}, "notes": ["Cd and Zn are ordered here on sites with like surroundings, over which a real sample may mix them at random. The conductivity is the ordered model's. Scattering by disorder is left out, so the disordered alloy's may be several times lower, above all where it mixes unlike masses.", "Wavevectors q are in the reciprocal axes of the conventional cell.", "The remaining notes are on the crystal's structure and ground state.", "The gap of an oxide of Zn, Cd, In or tetravalent Sn in r²SCAN is often half the real one."], "caution": "Some of these results are doubtful; see the notes after them.", "values": {"conductivity_W_per_m_K": null}, "structure": {"cell": {"a": 4.935}, "sites": [["Cd", "3c", 0, 0.5, 0.5], ["Zn", "1a", 0, 0, 0], ["O", "4e", 0.2317, 0.2317, 0.2317]], "relaxed_in": "r²SCAN", "starting_structure": "a calculated one from the Alexandria database"}, "ground_state": {"method": "r²SCAN", "program": "dft", "energy_above_hull_meV_per_atom": 85, "magnetic_order": "none"}, "notes_on_the_results": {"notes": ["The conductivity isn't settled, since in displacements as large as thermal motion's at 600 K the cubic forces are 33.7% of the harmonic ones, and we trust force constants of the lattice at rest only up to 30%. Its phonons' widths are on average 3.2% of their frequencies. The fitted force constants give no imaginary phonon.", "The solution itself came to 4.62 W/(m K), as a mean over directions. That and the figures below may be far off, and count as no values. In our tests, crystals that were too anharmonic mostly came out at 0.4 to 0.9 times their measured conductivities, but CuI at 4 times. The force constants were fitted to the forces in 78 randomly displaced supercells, without the long-range forces of Born charges, for which the crystal's gap in r²SCAN is too narrow.", "The heat capacity is 2.63 MJ/(m³ K). In displacements as large as classical thermal motion's, the cubic forces are 34% of the harmonic ones. The strongest bonds set that figure, which says little of a loosely held atom. Over all the modes, most of which carry little heat, the phonons' widths are on average 3.2% of their frequencies, and would be 2.1% without four-phonon scattering. Four-phonon collisions make 27% of the scattering of those that carry the heat.", "Half of the heat is carried by phonons below 52 cm⁻¹, and nine tenths below 114, in a spectrum that reaches 506 and whose widest gap runs from 209 to 349. Half is carried by free paths of over 17 nm, in modes that hold 2.0% of the heat capacity. Half is carried by phonons that are faster than 2.1 km/s, and half by those that live longer than 7.8 ps. These medians follow whichever modes still carry the heat, so more scattering can raise them.", "By frequency, in steps of 20 cm⁻¹ from zero, the shares of the heat are 7, 24, 30, 14, 11, 5, 2, 2 and 1%, with 5% above 180. By branch, counted from the lowest at each wavevector, the first 6 carry 19, 28, 22, 3, 3 and 5%, and the other 18 together 19%.", "These are the 8 modes with the largest shares of the heat on this mesh of 1,331 wavevectors, each with its number of equivalent wavevectors, its frequency, speed and lifetime, and their joint share: branch 3 at q = (1/11, 1/11, 0), ×12, 42 cm⁻¹, 4.6 km/s, 23 ps, 5.7%; branch 3 at q = (1/11, 0, 0), ×6, 28 cm⁻¹, 4.4 km/s, 32 ps, 4.2%; branch 2 at q = (1/11, 1/11, 0), ×12, 21 cm⁻¹, 2.5 km/s, 57 ps, 4.1%; branch 2 at q = (1/11, 0, 0), ×6, 14 cm⁻¹, 2.2 km/s, 93 ps, 3.0%; branch 1 at q = (1/11, 0, 0), ×6, 14 cm⁻¹, 2.2 km/s, 93 ps, 3.0%; branch 3 at q = (1/11, 1/11, 1/11), ×8, 53 cm⁻¹, 4.8 km/s, 17 ps, 2.7%; branch 3 at q = (2/11, 1/11, 0), ×24, 63 cm⁻¹, 4.1 km/s, 8.6 ps, 2.6%; branch 2 at q = (2/11, 1/11, 0), ×24, 32 cm⁻¹, 2.4 km/s, 24 ps, 2.5%. The modes nearest Γ also stand for the longer waves that the mesh misses, so their shares, and those of the lowest frequencies, depend on the mesh. The four-phonon rates are sampled at random, so the lifetime and share of a mode that is scattered mostly that way can be far off.", "It would be 39% higher without four-phonon scattering, 1% higher with one isotope of each element, and 4% lower by relaxation times, which treat every collision as resisting the flow. Tunnelling between modes gives 7% of it, or 0.35 W/(m K), which is left out of the shares of the heat above. Our own correction for the longest sound waves, which phono3py's mesh samples poorly, gives 9% of the conductivity. In grains of 100 nm, whose walls scatter every phonon, it is 3.54 W/(m K), or 77% as much. Of the heat in those grains, tunnelling aside, half is carried below 57 cm⁻¹ and nine tenths below 132, and the lowest three branches carry 61%. Tunnelling isn't calculated again for the mean values without four-phonon scattering, with one isotope of each element and in grains, but is held at 0.35 W/(m K).", "By the fitted force constants, the lowest optical mode at Γ is 75 cm⁻¹, with 91% of its kinetic energy on Cd; and the lowest mode of the waves that double the cell, at R, is 42 cm⁻¹, with 89% of its kinetic energy on Cd and 11% on O.", "A separate calculation of its harmonic spectrum, by frozen waves, found no imaginary mode at its own wavevectors.", "The remaining notes are on the crystal's structure and ground state.", "Another structure of this formula, one from Alexandria in space group Pmn2_1, lies 22 meV per atom below the crystal."]}, "run_times": {"this_property": ["Drawing of randomly displaced supercells: 1 s on 4 vCPUs (AMD EPYC).", "r²SCAN single point, 82 runs: from 8 s (24 atoms, 60 k-points) to 58 s (40 atoms, 80 k-points) on 16 vCPUs (AMD EPYC), summing to 31 min.", "phono3py and FourPhonon, phonon Boltzmann transport with three-phonon scattering and randomly sampled four-phonon processes, after a fit of force constants to given forces (8 atoms, 1,331 three-phonon q-points): 52 s on 16 vCPUs (Intel Xeon).", "Together these used 8.6 vCPU-hours."]}}